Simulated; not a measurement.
{"series": "H beside Sn on the Ga site of amorphous InGaZnO₄ in a stack of amorphous Al₂O₃ on amorphous InGaZnO₄, by its depth at interface 1, amorphous InGaZnO₄ under amorphous Al₂O₃", "what_changes": "its depth, and with it the local bonds and strain, which differ from site to site", "about": "These values are gathered from the members' own records, and the series may have further members that aren't given here. A pair of members is compared in the methods that have both. The methods disagree on it if two put it in opposite orders, each by more than any stated margin, and it's otherwise too close to tell if one is within that margin. Signs are counted likewise. A percentage is null where the mean size is within the margin. Agreement between methods doesn't show that they're right.", "quantities": [{"quantity": "the binding energy against the free atoms or radicals, in eV, with the Fermi level at mid-gap in amorphous InGaZnO₄", "methods_and_checks": ["Plane-wave PAW DFT, with waves that fade out about a cutoff of 510 eV and end at 561, the one k-point (¼, ¼, ¼) and 0.01 eV of Gaussian smearing. The meta-GGA r²SCAN and the screened hybrid HSE06 each relaxed all the atoms, at a fixed lattice. The learned potential PET-MAD proposed the forms. Each defect is in its lowest held charge, and a group such as OH is whole unless a note says otherwise. A layer's band edges are calculated apart, in the same functional on a k-mesh, and lined up by the potential at its inner atoms. They are the bulk material's, and lack a thin layer's confinement, though a monolayer's are those of the lone sheet. A crystal's have r²SCAN's shift from spin–orbit coupling, which nothing else has, and a glass's lie in the tails of its bands. Against 10 measured activation energies of H₂'s reaction with dangling bonds and of the H's loss, with zero-point terms, HSE06 was 0.35 eV off on average (16% of their size). That missed our marks, but beat predicting no change between like cases. The others' mean misses were: HISS 0.36 eV (17%), r²SCAN 0.39 eV (18%). At the Si and Ge of a channel, its barriers counted from H₂ in the gas were on average 0.33 eV too low (21%), and its energies to free an H atom 0.48 eV too high (18%). Some of the measured barriers count from H₂ dissolved in the oxide, which could move that first error by 0.1 eV (6%) either way. Those are all in Si, SiGe, SiC or SiO₂, and no other material's, passivant's or step's energy was checked. r²SCAN's anharmonic X–H stretches were on average 2.6% from 12 measured ones, some of them on free surfaces. That failed our check, as it did no better between like cases than predicting no change. Against 10 measured levels of dangling bonds at Si and SiC under SiO₂, HSE06 was 0.58 eV off on average (28% of the gap). That failed our check, as it did no better between like cases than predicting no change. On Si its +1/0 levels were on average 0.31 eV too low (28%), and its 0/−1 levels 0.13 eV too high (12%). On SiC those of a C adatom over a second-layer C, which may not be the measured centre, were 2.01 eV too high (62%). Against 46 measured levels of main-group defects in bulk crystals, placed in the middle of such stacks' channels, HSE06 gave a value for 43, and was 0.13 eV off on average (7% of the gap). That missed our marks, but beat predicting no change between like cases. Against 24 measured levels of transition metals placed likewise, HSE06 was 0.18 eV off on average (13% of the gap). That passed our check. Against 9 measured levels in insulators, which are less surely assigned, HSE06 gave a value for 7, and was 0.54 eV off on average (8% of the insulator's calculated gap), mostly too low. That missed our marks, but beat predicting no change between like cases. Against 36 measured valence offsets at insulators, HSE06 was 0.73 eV off on average (36% of their size), mostly too low. That missed our marks, but beat predicting no change between like cases. HSE06's isotropic hyperfine couplings were a median of 22% from 9 measured ones. That missed our marks, but beat predicting no change between like cases. For amorphous Al₂O₃ on amorphous InGaZnO₄, the HSE06 barrier for holes from amorphous InGaZnO₄ into amorphous Al₂O₃, as a mean over its interfaces, is 1.21 eV (127%) under one laboratory's measurement, and has the opposite sign, so which side's band edge is the higher is probably wrong here."], "members": [{"member": "at a depth of 0.6 Å (Ga14, which was bonded to four O)", "note": "At mid-gap HSE06 has the charge +1 when bare, and +2 with the passivant. With the passivant: In HSE06 these atoms have left their sites in the clean stack, by up to 3.3 Å: in charge +1 and 0, Sn271 and O84. The energies and levels of such a charge include that rearrangement. With the passivant: In charge +1 and 0 the atoms ended in different forms in HSE06 and r²SCAN, so part of their difference is one of structure.", "HSE06": 4.25, "HISS": 4.3, "r²SCAN": 3.94}, {"member": "at a depth of 2.5 Å (Ga3, which was bonded to five O)", "note": "At mid-gap HSE06 has the charge +1 when bare, and +2 with the passivant. With the passivant: In HSE06 these atoms have left their sites in the clean stack, by up to 1.8 Å: in charge +2, In40. The energies and levels of such a charge include that rearrangement.", "HSE06": 4.24, "HISS": 4.43, "r²SCAN": 3.86}, {"member": "at a depth of 6.9 Å (Ga1, which was bonded to four O)", "note": "At mid-gap HSE06 has the charge +1 when bare, and +2 with the passivant. With the passivant: In HSE06 these atoms have left their sites in the clean stack, by up to 1.7 Å: in charge +2, Zn41. The energies and levels of such a charge include that rearrangement.", "HSE06": 4.52, "HISS": 4.61, "r²SCAN": 4.28}], "agreement": {"margin": 0.05, "all methods": {"on_each_member's_sign": {"agree": 3, "disagree": 0}, "on_each_pair's_order": {"agree": 2, "disagree": 1}}, "HISS against HSE06": {"on_each_member's_sign": {"agree": 3, "disagree": 0}, "on_each_pair's_order": {"agree": 2, "disagree": 0, "too_close_to_tell": 1}, "mean_difference": 0.11, "mean_absolute_difference_as_percent_of_the_mean_size": 2.5, "mean_absolute_difference_in_changes_between_members_as_percent_of_their_mean_size": 50.0}, "r²SCAN against HSE06": {"on_each_member's_sign": {"agree": 3, "disagree": 0}, "on_each_pair's_order": {"agree": 2, "disagree": 0, "too_close_to_tell": 1}, "mean_difference": -0.31, "mean_absolute_difference_as_percent_of_the_mean_size": 7.1, "mean_absolute_difference_in_changes_between_members_as_percent_of_their_mean_size": 50.0}}}, {"quantity": "the energy that passivation takes up, in eV, with atoms exchanged with their elements and the Fermi level at mid-gap in amorphous InGaZnO₄", "methods_and_checks": ["Plane-wave PAW DFT, with waves that fade out about a cutoff of 510 eV and end at 561, the one k-point (¼, ¼, ¼) and 0.01 eV of Gaussian smearing. The meta-GGA r²SCAN and the screened hybrid HSE06 each relaxed all the atoms, at a fixed lattice. The learned potential PET-MAD proposed the forms. Each defect is in its lowest held charge, and a group such as OH is whole unless a note says otherwise. A layer's band edges are calculated apart, in the same functional on a k-mesh, and lined up by the potential at its inner atoms. They are the bulk material's, and lack a thin layer's confinement, though a monolayer's are those of the lone sheet. A crystal's have r²SCAN's shift from spin–orbit coupling, which nothing else has, and a glass's lie in the tails of its bands. Against 10 measured activation energies of H₂'s reaction with dangling bonds and of the H's loss, with zero-point terms, HSE06 was 0.35 eV off on average (16% of their size). That missed our marks, but beat predicting no change between like cases. The others' mean misses were: HISS 0.36 eV (17%), r²SCAN 0.39 eV (18%). At the Si and Ge of a channel, its barriers counted from H₂ in the gas were on average 0.33 eV too low (21%), and its energies to free an H atom 0.48 eV too high (18%). Some of the measured barriers count from H₂ dissolved in the oxide, which could move that first error by 0.1 eV (6%) either way. Those are all in Si, SiGe, SiC or SiO₂, and no other material's, passivant's or step's energy was checked. r²SCAN's anharmonic X–H stretches were on average 2.6% from 12 measured ones, some of them on free surfaces. That failed our check, as it did no better between like cases than predicting no change. Against 10 measured levels of dangling bonds at Si and SiC under SiO₂, HSE06 was 0.58 eV off on average (28% of the gap). That failed our check, as it did no better between like cases than predicting no change. On Si its +1/0 levels were on average 0.31 eV too low (28%), and its 0/−1 levels 0.13 eV too high (12%). On SiC those of a C adatom over a second-layer C, which may not be the measured centre, were 2.01 eV too high (62%). Against 46 measured levels of main-group defects in bulk crystals, placed in the middle of such stacks' channels, HSE06 gave a value for 43, and was 0.13 eV off on average (7% of the gap). That missed our marks, but beat predicting no change between like cases. Against 24 measured levels of transition metals placed likewise, HSE06 was 0.18 eV off on average (13% of the gap). That passed our check. Against 9 measured levels in insulators, which are less surely assigned, HSE06 gave a value for 7, and was 0.54 eV off on average (8% of the insulator's calculated gap), mostly too low. That missed our marks, but beat predicting no change between like cases. Against 36 measured valence offsets at insulators, HSE06 was 0.73 eV off on average (36% of their size), mostly too low. That missed our marks, but beat predicting no change between like cases. HSE06's isotropic hyperfine couplings were a median of 22% from 9 measured ones. That missed our marks, but beat predicting no change between like cases. For amorphous Al₂O₃ on amorphous InGaZnO₄, the HSE06 barrier for holes from amorphous InGaZnO₄ into amorphous Al₂O₃, as a mean over its interfaces, is 1.21 eV (127%) under one laboratory's measurement, and has the opposite sign, so which side's band edge is the higher is probably wrong here."], "members": [{"member": "at a depth of 0.6 Å (Ga14, which was bonded to four O)", "note": "At mid-gap HSE06 has the charge +1 when bare, and +2 with the passivant. With the passivant: In HSE06 these atoms have left their sites in the clean stack, by up to 3.3 Å: in charge +1 and 0, Sn271 and O84. The energies and levels of such a charge include that rearrangement. With the passivant: In charge +1 and 0 the atoms ended in different forms in HSE06 and r²SCAN, so part of their difference is one of structure.", "HSE06": -1.98, "HISS": -2.04, "r²SCAN": -1.61}, {"member": "at a depth of 2.5 Å (Ga3, which was bonded to five O)", "note": "At mid-gap HSE06 has the charge +1 when bare, and +2 with the passivant. With the passivant: In HSE06 these atoms have left their sites in the clean stack, by up to 1.8 Å: in charge +2, In40. The energies and levels of such a charge include that rearrangement.", "HSE06": -1.97, "HISS": -2.16, "r²SCAN": -1.53}, {"member": "at a depth of 6.9 Å (Ga1, which was bonded to four O)", "note": "At mid-gap HSE06 has the charge +1 when bare, and +2 with the passivant. With the passivant: In HSE06 these atoms have left their sites in the clean stack, by up to 1.7 Å: in charge +2, Zn41. The energies and levels of such a charge include that rearrangement.", "HSE06": -2.25, "HISS": -2.35, "r²SCAN": -1.95}], "agreement": {"margin": 0.05, "all methods": {"on_each_member's_sign": {"agree": 3, "disagree": 0}, "on_each_pair's_order": {"agree": 2, "disagree": 1}}, "HISS against HSE06": {"on_each_member's_sign": {"agree": 3, "disagree": 0}, "on_each_pair's_order": {"agree": 2, "disagree": 0, "too_close_to_tell": 1}, "mean_difference": -0.117, "mean_absolute_difference_as_percent_of_the_mean_size": 5.6, "mean_absolute_difference_in_changes_between_members_as_percent_of_their_mean_size": 46.4}, "r²SCAN against HSE06": {"on_each_member's_sign": {"agree": 3, "disagree": 0}, "on_each_pair's_order": {"agree": 2, "disagree": 0, "too_close_to_tell": 1}, "mean_difference": 0.37, "mean_absolute_difference_as_percent_of_the_mean_size": 17.9, "mean_absolute_difference_in_changes_between_members_as_percent_of_their_mean_size": 50.0}}}, {"quantity": "the level +2/0 with the passivant, in eV over the valence edge of amorphous InGaZnO₄", "methods_and_checks": ["Plane-wave PAW DFT, with waves that fade out about a cutoff of 510 eV and end at 561, the one k-point (¼, ¼, ¼) and 0.01 eV of Gaussian smearing. The meta-GGA r²SCAN and the screened hybrid HSE06 each relaxed all the atoms, at a fixed lattice. The learned potential PET-MAD proposed the forms. Each defect is in its lowest held charge, and a group such as OH is whole unless a note says otherwise. A layer's band edges are calculated apart, in the same functional on a k-mesh, and lined up by the potential at its inner atoms. They are the bulk material's, and lack a thin layer's confinement, though a monolayer's are those of the lone sheet. A crystal's have r²SCAN's shift from spin–orbit coupling, which nothing else has, and a glass's lie in the tails of its bands. Against 10 measured activation energies of H₂'s reaction with dangling bonds and of the H's loss, with zero-point terms, HSE06 was 0.35 eV off on average (16% of their size). That missed our marks, but beat predicting no change between like cases. The others' mean misses were: HISS 0.36 eV (17%), r²SCAN 0.39 eV (18%). At the Si and Ge of a channel, its barriers counted from H₂ in the gas were on average 0.33 eV too low (21%), and its energies to free an H atom 0.48 eV too high (18%). Some of the measured barriers count from H₂ dissolved in the oxide, which could move that first error by 0.1 eV (6%) either way. Those are all in Si, SiGe, SiC or SiO₂, and no other material's, passivant's or step's energy was checked. r²SCAN's anharmonic X–H stretches were on average 2.6% from 12 measured ones, some of them on free surfaces. That failed our check, as it did no better between like cases than predicting no change. Against 10 measured levels of dangling bonds at Si and SiC under SiO₂, HSE06 was 0.58 eV off on average (28% of the gap). That failed our check, as it did no better between like cases than predicting no change. On Si its +1/0 levels were on average 0.31 eV too low (28%), and its 0/−1 levels 0.13 eV too high (12%). On SiC those of a C adatom over a second-layer C, which may not be the measured centre, were 2.01 eV too high (62%). Against 46 measured levels of main-group defects in bulk crystals, placed in the middle of such stacks' channels, HSE06 gave a value for 43, and was 0.13 eV off on average (7% of the gap). That missed our marks, but beat predicting no change between like cases. Against 24 measured levels of transition metals placed likewise, HSE06 was 0.18 eV off on average (13% of the gap). That passed our check. Against 9 measured levels in insulators, which are less surely assigned, HSE06 gave a value for 7, and was 0.54 eV off on average (8% of the insulator's calculated gap), mostly too low. That missed our marks, but beat predicting no change between like cases. Against 36 measured valence offsets at insulators, HSE06 was 0.73 eV off on average (36% of their size), mostly too low. That missed our marks, but beat predicting no change between like cases. HSE06's isotropic hyperfine couplings were a median of 22% from 9 measured ones. That missed our marks, but beat predicting no change between like cases. For amorphous Al₂O₃ on amorphous InGaZnO₄, the HSE06 barrier for holes from amorphous InGaZnO₄ into amorphous Al₂O₃, as a mean over its interfaces, is 1.21 eV (127%) under one laboratory's measurement, and has the opposite sign, so which side's band edge is the higher is probably wrong here."], "members": [{"member": "at a depth of 0.6 Å (Ga14, which was bonded to four O)", "note": "With the passivant: In HSE06 these atoms have left their sites in the clean stack, by up to 3.3 Å: in charge +1 and 0, Sn271 and O84. The energies and levels of such a charge include that rearrangement. With the passivant: In charge +1 and 0 the atoms ended in different forms in HSE06 and r²SCAN, so part of their difference is one of structure.", "HSE06": 2.71, "HISS": 3.33, "TASK": 1.83, "r²SCAN": 1.76}, {"member": "at a depth of 2.5 Å (Ga3, which was bonded to five O)", "note": "With the passivant: In HSE06 these atoms have left their sites in the clean stack, by up to 1.8 Å: in charge +2, In40. The energies and levels of such a charge include that rearrangement.", "HSE06": 3.41, "HISS": 4.04, "TASK": 2.3, "r²SCAN": 2.37}], "agreement": {"margin": 0.05, "HISS against HSE06": {"on_each_member's_sign": {"agree": 2, "disagree": 0}, "on_each_pair's_order": {"agree": 1, "disagree": 0}, "mean_difference": 0.625, "mean_absolute_difference_as_percent_of_the_mean_size": 20.4, "mean_absolute_difference_in_changes_between_members_as_percent_of_their_mean_size": 1.4}, "TASK against HSE06": {"on_each_member's_sign": {"agree": 2, "disagree": 0}, "on_each_pair's_order": {"agree": 1, "disagree": 0}, "mean_difference": -0.995, "mean_absolute_difference_as_percent_of_the_mean_size": 32.5, "mean_absolute_difference_in_changes_between_members_as_percent_of_their_mean_size": 32.9}, "r²SCAN against HSE06": {"on_each_member's_sign": {"agree": 2, "disagree": 0}, "on_each_pair's_order": {"agree": 1, "disagree": 0}, "mean_difference": -0.995, "mean_absolute_difference_as_percent_of_the_mean_size": 32.5, "mean_absolute_difference_in_changes_between_members_as_percent_of_their_mean_size": 12.9}}}]}